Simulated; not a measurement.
{"formula": "Tl2PbThSe4", "space_group": "P2/m", "property": "effective masses", "method": {"name": "r²SCAN+rVV10 without spin–orbit coupling or phonons, as the bare bands' conductivity masses, averaged over each edge's carriers at 300 K", "program": "The DFT code and BoltzTraP2 26.3.1", "known_error": "We have no test on the bands of thorium, whose masses depend strongly on the functional."}, "notes": ["A carrier's mass is the harmonic mean over directions.", "The distance to the next band is the least at one k-point, among the states within 0.1 eV of the edge.", "In reality an actinide's 5f bands are much changed by spin–orbit coupling and by correlation, which are left out, so the figures for any edge that is made of them are only a rough guide.", "Coordinates of k are in the reciprocal axes of the conventional cell.", "The remaining notes are on the crystal's structure and ground state.", "Without spin–orbit coupling, the gap in r²SCAN+rVV10 of a compound of Pb, Bi or Po can be far wider than the real one, as it is in PbTe and Bi₂Te₃.", "With spin–orbit coupling a gap in r²SCAN+rVV10 is usually too narrow, so it needn't be nearer the real one than the gap without."], "structure": {"cell": {"a": 7.525, "b": 4.34, "c": 7.965, "beta": 107.95}, "sites": [["Tl", "1a", 0, 0, 0], ["Tl", "1e", 0.5, 0.5, 0], ["Pb", "1f", 0, 0.5, 0.5], ["Th", "1g", 0.5, 0, 0.5], ["Se", "2m", 0.2565, 0, 0.7173], ["Se", "2n", 0.2753, 0.5, 0.2865]], "relaxed_in": "r²SCAN+rVV10", "starting_structure": "a calculated one from the Alexandria database"}, "values": {"electron_mass_mₑ": 0.35, "electron_masses_by_direction_mₑ": {"at 3° from [101]": 0.25, "along b": 0.27, "at 7° from [10−1]": 1.1}, "electron_density_of_states_mass_mₑ": 0.43, "effective_density_of_conduction_states_at_300_K_per_cm3": 7e+18, "conduction_bottom_at": "zone-boundary point k = (0.5, 0.5, −0.5)", "distance_to_the_next_conduction_band_eV": 0.07, "hole_mass_mₑ": 0.33, "hole_masses_by_direction_mₑ": {"along b": 0.2, "at 4° from [101]": 0.27, "at 8° from [10−1]": 2.4}, "hole_density_of_states_mass_mₑ": 0.47, "effective_density_of_valence_states_at_300_K_per_cm3": 8.1e+18, "valence_top_at": "zone-boundary point k = (0.5, 0, −0.5)", "distance_to_the_next_valence_band_eV": 0.9}, "ground_state": {"method": "r²SCAN+rVV10", "program": "dft", "energy_above_hull_meV_per_atom": 7, "magnetic_order": "none"}, "run_times": {"this_property": ["r²SCAN+rVV10 single point with band energies, 5 runs (8 atoms, 36 k-points): from 10 s (bands at 320 k-points) to 16 s (bands at 260 k-points) on 16 vCPUs, summing to 67 s.", "BoltzTraP2, band interpolation and Boltzmann transport (8 atoms, 4 bands, 566 irreducible k-points): 6 s on 4 vCPUs (AMD EPYC).", "Together these used 18 vCPU-minutes."]}}